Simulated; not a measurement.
{"series": "AlN with 8 X on cation sites, in a cell of 48 formula units, with the dopants in quasi-random arrangement 2, stress-free", "what_changes": "the element X", "about": "These values are gathered from the members' own records, and the series may have further members that aren't given here. A pair of members is compared in the methods that have both. The methods disagree on it if two put it in opposite orders, each by more than any stated margin, and it's otherwise too close to tell if one is within that margin. Signs are counted likewise. A percentage is null where the mean size is within the margin. Agreement between methods doesn't show that they're right.", "quantities": [{"quantity": "the rock salt phase's energy over the wurtzite phase's, in meV per formula unit", "methods_and_checks": ["DFT, from structures that the learned potential PET-MAD proposed. Each semilocal functional has its own relaxations, and any other method is a single point on those of r²SCAN+rVV10. Rock salt's cations are always quasi-random. The nearest checks against measurements follow, for r²SCAN+rVV10. The dopant's share past which rock salt is lower than wurtzite, against where it first appears in films: 33% off on 4 values (mark 25%). This missed our marks. It's 49% against 35 to 40% in AlScN, 37% against 58% in ZnMgO, and 19% against 30% in AlCrN."], "members": [{"member": "Sc", "r²SCAN+rVV10": 215.3, "r²SCAN": 259.0, "PBEsol": 126.7, "LDA": 108.3, "HSE06": 212.8}, {"member": "B", "r²SCAN+rVV10": 399.5, "r²SCAN": 425.6, "PBEsol": 333.0, "LDA": 332.5, "HSE06": 394.8}, {"member": "Y", "r²SCAN+rVV10": 378.1, "r²SCAN": 415.0, "PBEsol": 282.4, "LDA": 276.4, "HSE06": 375.2}, {"member": "La", "note": "No value, as the rock salt phase distorted past our own limit of 0.40 Å rms."}, {"member": "In", "r²SCAN+rVV10": 480.9, "r²SCAN": 524.8, "PBEsol": 399.5, "LDA": 396.3, "HSE06": 489.3}], "agreement": {"margin": 2.0, "all methods": {"on_each_member's_sign": {"agree": 4, "disagree": 0}, "on_each_pair's_order": {"agree": 6, "disagree": 0}}, "r²SCAN against r²SCAN+rVV10": {"on_each_member's_sign": {"agree": 4, "disagree": 0}, "on_each_pair's_order": {"agree": 6, "disagree": 0}, "mean_difference": 37.6, "mean_absolute_difference_as_percent_of_the_mean_size": 10.2, "mean_absolute_difference_in_changes_between_members_as_percent_of_their_mean_size": 7.4}, "PBEsol against r²SCAN+rVV10": {"on_each_member's_sign": {"agree": 4, "disagree": 0}, "on_each_pair's_order": {"agree": 6, "disagree": 0}, "mean_difference": -83.1, "mean_absolute_difference_as_percent_of_the_mean_size": 22.5, "mean_absolute_difference_in_changes_between_members_as_percent_of_their_mean_size": 11.6}, "LDA against r²SCAN+rVV10": {"on_each_member's_sign": {"agree": 4, "disagree": 0}, "on_each_pair's_order": {"agree": 6, "disagree": 0}, "mean_difference": -90.1, "mean_absolute_difference_as_percent_of_the_mean_size": 24.4, "mean_absolute_difference_in_changes_between_members_as_percent_of_their_mean_size": 16.8}, "HSE06 against r²SCAN+rVV10": {"on_each_member's_sign": {"agree": 4, "disagree": 0}, "on_each_pair's_order": {"agree": 6, "disagree": 0}, "mean_difference": -0.425, "mean_absolute_difference_as_percent_of_the_mean_size": 1.3, "mean_absolute_difference_in_changes_between_members_as_percent_of_their_mean_size": 4.9}}}, {"quantity": "the wurtzite phase's gap, in eV", "methods_and_checks": ["DFT, from structures that the learned potential PET-MAD proposed. Each semilocal functional has its own relaxations, and any other method is a single point on those of r²SCAN+rVV10. The gap counts a defect's level. The nearest checks against measurements follow. The HSE06 gap, against AlScN, AlBN, AlYN and ZnMgO films: 12% off on 13 values (mark 10%); the changes are 39% off; 7 of 8 go the right way. This missed our marks."], "members": [{"member": "Sc", "r²SCAN+rVV10": 4.26, "r²SCAN": 4.28, "PBEsol": 3.77, "LDA": 3.78, "HSE06": 5.15}, {"member": "B", "r²SCAN+rVV10": 5.02, "r²SCAN": 4.77, "PBEsol": 4.29, "LDA": 4.56, "HSE06": 5.78}, {"member": "Y", "r²SCAN+rVV10": 3.88, "r²SCAN": 3.9, "PBEsol": 3.26, "LDA": 3.44, "HSE06": 4.63}, {"member": "La", "r²SCAN+rVV10": 2.77, "r²SCAN": 2.8, "PBEsol": 2.26, "LDA": 2.34, "HSE06": 3.57}, {"member": "In", "r²SCAN+rVV10": 3.42, "r²SCAN": 3.43, "PBEsol": 2.84, "LDA": 3.05, "HSE06": 4.2}], "agreement": {"margin": 0.03, "all methods": {"on_each_member's_sign": {"agree": 5, "disagree": 0}, "on_each_pair's_order": {"agree": 10, "disagree": 0}}, "r²SCAN against r²SCAN+rVV10": {"on_each_member's_sign": {"agree": 5, "disagree": 0}, "on_each_pair's_order": {"agree": 10, "disagree": 0}, "mean_difference": -0.034, "mean_absolute_difference_as_percent_of_the_mean_size": 1.7, "mean_absolute_difference_in_changes_between_members_as_percent_of_their_mean_size": 10.7}, "PBEsol against r²SCAN+rVV10": {"on_each_member's_sign": {"agree": 5, "disagree": 0}, "on_each_pair's_order": {"agree": 10, "disagree": 0}, "mean_difference": -0.586, "mean_absolute_difference_as_percent_of_the_mean_size": 15.1, "mean_absolute_difference_in_changes_between_members_as_percent_of_their_mean_size": 11.0}, "LDA against r²SCAN+rVV10": {"on_each_member's_sign": {"agree": 5, "disagree": 0}, "on_each_pair's_order": {"agree": 10, "disagree": 0}, "mean_difference": -0.436, "mean_absolute_difference_as_percent_of_the_mean_size": 11.3, "mean_absolute_difference_in_changes_between_members_as_percent_of_their_mean_size": 4.7}, "HSE06 against r²SCAN+rVV10": {"on_each_member's_sign": {"agree": 5, "disagree": 0}, "on_each_pair's_order": {"agree": 10, "disagree": 0}, "mean_difference": 0.796, "mean_absolute_difference_as_percent_of_the_mean_size": 20.6, "mean_absolute_difference_in_changes_between_members_as_percent_of_their_mean_size": 6.0}}}, {"quantity": "the barrier to uniform reversal by the layered hexagonal structure, in meV per formula unit", "methods_and_checks": ["DFT, from structures that the learned potential PET-MAD proposed. Each semilocal functional has its own relaxations, and any other method is a single point on those of r²SCAN+rVV10. A barrier is its top over the starting state, so it leaves out the larger climb from any lower structure on the way. Barriers have no measured values. The nearest checks against measurements follow, for r²SCAN+rVV10. The steepest slope of a uniform reversal's energy against its polarisation, in stress-free cells, against alloy films' coercive fields: 4.0 times as large on 9 values (mark 50%). This missed our marks. In clamped AlScN it's 6 times. Films switch by nuclei and moving walls. That slope's relative changes, against those of coercive fields: the changes are 39% off; 12 of 14 go the right way. This met our marks."], "members": [{"member": "Sc", "r²SCAN+rVV10": 148.2, "r²SCAN": 157.4, "PBEsol": 115.4, "LDA": 111.3, "HSE06": 145.6}, {"member": "B", "r²SCAN+rVV10": 303.3, "r²SCAN": 306.4, "PBEsol": 281.0, "LDA": 287.8, "HSE06": 303.2}, {"member": "Y", "r²SCAN+rVV10": 227.8, "r²SCAN": 236.4, "PBEsol": 183.0, "LDA": 183.7, "HSE06": 220.7}, {"member": "La", "r²SCAN+rVV10": 301.4, "r²SCAN": 306.7, "PBEsol": 250.5, "LDA": 255.0, "HSE06": 294.3}, {"member": "In", "r²SCAN+rVV10": 310.2, "r²SCAN": 319.6, "PBEsol": 277.6, "LDA": 281.3, "HSE06": 310.4}], "agreement": {"margin": 2.0, "all methods": {"on_each_member's_sign": {"agree": 5, "disagree": 0}, "on_each_pair's_order": {"agree": 8, "disagree": 1, "too_close_to_tell": 1}}, "r²SCAN against r²SCAN+rVV10": {"on_each_member's_sign": {"agree": 5, "disagree": 0}, "on_each_pair's_order": {"agree": 9, "disagree": 0, "too_close_to_tell": 1}, "mean_difference": 7.12, "mean_absolute_difference_as_percent_of_the_mean_size": 2.8, "mean_absolute_difference_in_changes_between_members_as_percent_of_their_mean_size": 4.1}, "PBEsol against r²SCAN+rVV10": {"on_each_member's_sign": {"agree": 5, "disagree": 0}, "on_each_pair's_order": {"agree": 8, "disagree": 1, "too_close_to_tell": 1}, "mean_difference": -36.7, "mean_absolute_difference_as_percent_of_the_mean_size": 14.2, "mean_absolute_difference_in_changes_between_members_as_percent_of_their_mean_size": 17.4}, "LDA against r²SCAN+rVV10": {"on_each_member's_sign": {"agree": 5, "disagree": 0}, "on_each_pair's_order": {"agree": 8, "disagree": 1, "too_close_to_tell": 1}, "mean_difference": -34.4, "mean_absolute_difference_as_percent_of_the_mean_size": 13.3, "mean_absolute_difference_in_changes_between_members_as_percent_of_their_mean_size": 19.3}, "HSE06 against r²SCAN+rVV10": {"on_each_member's_sign": {"agree": 5, "disagree": 0}, "on_each_pair's_order": {"agree": 9, "disagree": 0, "too_close_to_tell": 1}, "mean_difference": -3.34, "mean_absolute_difference_as_percent_of_the_mean_size": 1.3, "mean_absolute_difference_in_changes_between_members_as_percent_of_their_mean_size": 5.4}}}, {"quantity": "the barrier on the lowest free path found, in meV per formula unit", "methods_and_checks": ["DFT, from structures that the learned potential PET-MAD proposed. Each semilocal functional has its own relaxations, and any other method is a single point on those of r²SCAN+rVV10. A barrier is its top over the starting state, so it leaves out the larger climb from any lower structure on the way. On a free path the rows of atoms needn't reverse in step, so its barrier depends on the cell's size. The main method is r²SCAN+rVV10. The other methods have only the saddle that is highest in the main one. Barriers have no measured values. The nearest checks against measurements follow, for r²SCAN+rVV10. The steepest slope of a uniform reversal's energy against its polarisation, in stress-free cells, against alloy films' coercive fields: 4.0 times as large on 9 values (mark 50%). This missed our marks. In clamped AlScN it's 6 times. Films switch by nuclei and moving walls. That slope's relative changes, against those of coercive fields: the changes are 39% off; 12 of 14 go the right way. This met our marks."]}, {"quantity": "the polarisation that reverses by the layered hexagonal structure, in μC/cm²", "methods_and_checks": ["DFT, from structures that the learned potential PET-MAD proposed. Each semilocal functional has its own relaxations, and any other method is a single point on those of r²SCAN+rVV10. The nearest checks against measurements follow, for r²SCAN+rVV10. The polarisation, against the remanent one of AlScN, AlBN, AlYN, AlGdN, GaScN and ZnMgO films: 7% off on 15 values (mark 10%); the changes are 37% off; 6 of 6 go the right way. This met our marks."], "members": [{"member": "Sc", "r²SCAN+rVV10": 123.7, "r²SCAN": 123.8, "PBEsol": 122.6, "LDA": 124.2}, {"member": "B", "r²SCAN+rVV10": 144.0, "r²SCAN": 143.5, "PBEsol": 143.0, "LDA": 145.2}, {"member": "Y", "r²SCAN+rVV10": 120.0, "r²SCAN": 119.8, "PBEsol": 118.8, "LDA": 120.5}, {"member": "La", "r²SCAN+rVV10": 121.3, "r²SCAN": 120.9, "PBEsol": 120.1, "LDA": 122.2}, {"member": "In", "r²SCAN+rVV10": 130.4, "r²SCAN": 130.1, "PBEsol": 129.8, "LDA": 132.1}], "agreement": {"margin": 0.3, "all methods": {"on_each_member's_sign": {"agree": 5, "disagree": 0}, "on_each_pair's_order": {"agree": 10, "disagree": 0}}, "r²SCAN against r²SCAN+rVV10": {"on_each_member's_sign": {"agree": 5, "disagree": 0}, "on_each_pair's_order": {"agree": 10, "disagree": 0}, "mean_difference": -0.26, "mean_absolute_difference_as_percent_of_the_mean_size": 0.2, "mean_absolute_difference_in_changes_between_members_as_percent_of_their_mean_size": 2.5}, "PBEsol against r²SCAN+rVV10": {"on_each_member's_sign": {"agree": 5, "disagree": 0}, "on_each_pair's_order": {"agree": 10, "disagree": 0}, "mean_difference": -1.02, "mean_absolute_difference_as_percent_of_the_mean_size": 0.8, "mean_absolute_difference_in_changes_between_members_as_percent_of_their_mean_size": 2.5}, "LDA against r²SCAN+rVV10": {"on_each_member's_sign": {"agree": 5, "disagree": 0}, "on_each_pair's_order": {"agree": 10, "disagree": 0}, "mean_difference": 0.96, "mean_absolute_difference_as_percent_of_the_mean_size": 0.8, "mean_absolute_difference_in_changes_between_members_as_percent_of_their_mean_size": 5.4}}}]}